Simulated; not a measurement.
{"formula": "C26H28CoN6O8", "space_group": "P-1", "property": "magnetic ground state among collinear orders", "method": {"name": "r²SCAN+rVV10", "program": "dft", "known_error": "On insulators without a U in our tests, it told rightly whether a magnet has a net moment or is an antiferromagnet in 124 of 135, missed measured ordered moments by 0.4 μB on average, and gave an order to 9 of 22 that really have none. Its competing phases and elements may have used any of our builds. Put on one zero, their energies agreed within 0.13 meV per atom in nine of ten, but about one magnetic run in fifty ended in another state."}, "notes": ["The moments are spins alone, and a site's is that within a sphere whose radius is about 0.4 of its atom's shortest bond.", "A label such as N2 counts that element's sites, in the structure's order.", "Without a U, the gap in r²SCAN+rVV10 of a compound with moments on an open d shell can be several times too narrow."], "caution": "Some of these results are doubtful; see the notes after them.", "structure": {"cell": {"a": 7.019, "b": 7.554, "c": 12.977, "alpha": 83.83, "beta": 76.97, "gamma": 73.21}, "sites": [["N", "2i", 0.0799, 0.7226, 0.6117], ["N", "2i", 0.1136, 0.7168, 0.9611], ["N", "2i", 0.3818, 0.2791, 0.0795], ["H", "2i", 0.0906, 0.7826, 0.8046], ["H", "2i", 0.1292, 0.4026, 0.3208], ["H", "2i", 0.1073, 0.2899, 0.575], ["H", "2i", 0.1505, 0.6256, 0.1129], ["H", "2i", 0.1771, 0.5895, 0.2839], ["H", "2i", 0.1906, 0.919, 0.1457], ["H", "2i", 0.1835, 0.9514, 0.3726], ["H", "2i", 0.2755, 0.0865, 0.083], ["H", "2i", 0.3125, 0.4786, 0.7406], ["H", "2i", 0.3638, 0.3338, 0.1508], ["H", "2i", 0.3897, 0.3482, 0.4345], ["H", "2i", 0.4562, 0.2379, 0.8714], ["H", "2i", 0.4692, 1.0091, 0.234], ["H", "2i", 0.526, 0.2002, 0.0533], ["Co", "1a", 0, 0, 0], ["C", "2i", 0.1305, 0.1206, 0.7691], ["C", "2i", 0.1556, 0.6756, 0.859], ["C", "2i", 0.1876, 0.5872, 0.0313], ["C", "2i", 0.2161, 0.7561, 0.5523], ["C", "2i", 0.2627, 0.2381, 0.5859], ["C", "2i", 0.2788, 0.5053, 0.824], ["C", "2i", 0.302, 0.1411, 0.6802], ["C", "2i", 0.3116, 0.4115, 0.003], ["C", "2i", 0.3383, 0.8997, 0.3838], ["C", "2i", 0.3591, 0.3721, 0.8961], ["C", "2i", 0.3804, 0.7957, 0.4761], ["C", "2i", 0.4202, 0.2713, 0.5074], ["C", "2i", 0.5023, 0.0694, 0.6935], ["O", "2i", 0.0471, 0.8363, 0.2494], ["O", "2i", 0.1754, 0.0636, 0.8578], ["O", "2i", 0.2407, 0.4571, 0.2915], ["O", "2i", 0.2431, 0.97, 0.0745]], "relaxed_in": "r²SCAN+rVV10", "starting_structure": "a measured one from the Crystallography Open Database"}, "values": {"magnetic_order": "ferromagnetic", "kind_of_order_is_decided_in_this_method": false, "net_moment_μB_per_formula_unit": 3.0, "magnetisation_T": 0.055, "site_moments_μB": {"N2": 0.03, "Co": 2.59, "O2": 0.04}}, "ground_state": {"method": "r²SCAN+rVV10", "program": "dft", "energy_above_hull_meV_per_atom": 176}, "notes_on_the_results": {"notes": ["Its volume ends 6% smaller than in the measured structure from which it began. The calculation leaves out thermal and zero-point expansion.", "The magnetic order is undecided, since the lowest states are too close to rank with confidence. One of them has opposed spins and no net moment, and the values are for another. The spins lie 7.0 Å or more apart and hardly couple, so they would be paramagnetic at all but the lowest temperatures.", "This is the lowest state found from nine collinear starts. With the full k-points, and relaxed only where that promised a gain, the best other state, in which the share of Co–Co pairs that are opposed is none at 7.02 Å, all at 7.55 Å and none at 12.98 Å, lies within 0.1 meV per Co of it.", "Other spin states of Co were relaxed from the one that is given, of a net 3 μB per Co, with any net moment held. They kept its symmetry, so another distortion could lower them. The state of 1 μB lies 144 meV per Co higher."]}}